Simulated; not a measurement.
{"formula": "HfNiSn", "space_group": "F-43m", "property": "formation and cohesive energy", "units": {"formation energy": "eV per atom", "cohesive energy": "eV per atom"}, "notes": ["These energies are for 0 K, without zero-point motion, and without spin–orbit coupling unless their method names it.", "The starting structure is a calculated one from the Materials Project, with 3 atoms in the primitive cell.", "A method without structure_from relaxed the crystal itself. Its time sums all of its runs on this crystal, with any search of magnetic orders. A method with structure_from starts from that ground state, whose runs its time leaves out, and so does one with relaxed_again_from, which then relaxes the crystal by its own method. Runs on elements and free atoms, which many crystals share, are mostly left out too. Machines differ, so like runs' times can differ severalfold. K-points are counted before symmetry."], "notes_on_several_methods": [{"methods": ["r²SCAN in our DFT code", "r²SCAN in VASP 6.6.1", "r²SCAN+rVV10", "r²SCAN+rVV10, corrected for spin–orbit coupling", "r²SCAN, corrected for spin–orbit coupling"], "note": "In tests, the formation energies of hafnium's oxides and nitrides differed by up to 0.07 eV per atom between programs that used the same functional."}, {"methods": ["B3LYP", "HSE06", "HSE06+D3", "HSEsol", "PBE0", "r²SCAN0", "r²SCANh", "HSE06, corrected for spin–orbit coupling"], "note": "Elemental Ni's magnetic order and energy are in doubt, since its d orbitals have several states. In our tests in HSE06, a ferromagnet of lower symmetry lay 0.05 eV per atom below the cubic one that was compared."}], "calculated": {"learned potentials": [{"method": "MACE-MPA-0 (a learned potential that was trained on PBE), at its own relaxed structure and not DFT's", "program": "UPET 0.3.1; MACE 0.3.16; ASE 3.30", "values": {"formation energy": -0.629}, "vCPU_hours": 0.36, "longest_run": "The learned potentials MACE-MPA-0, PET-MAD, PET-OMat and PET-OMATPES, relaxation in each (20 atoms): 32 s on 4 vCPUs (AMD EPYC)", "time_is_shared_with": ["PET-OMATPES", "PET-OMat"]}, {"method": "PET-OMat (a learned potential that was trained on PBE), at its own relaxed structure and not DFT's", "program": "UPET 0.3.1; MACE 0.3.16; ASE 3.30", "values": {"formation energy": -0.634}, "vCPU_hours": 0.36, "longest_run": "The learned potentials MACE-MPA-0, PET-MAD, PET-OMat and PET-OMATPES, relaxation in each (20 atoms): 32 s on 4 vCPUs (AMD EPYC)", "time_is_shared_with": ["PET-OMATPES", "MACE-MPA-0"]}, {"method": "PET-OMATPES (a learned potential that was trained on r²SCAN), at its own relaxed structure and not DFT's", "program": "UPET 0.3.1; MACE 0.3.16; ASE 3.30", "values": {"formation energy": -0.683}, "vCPU_hours": 0.36, "longest_run": "The learned potentials MACE-MPA-0, PET-MAD, PET-OMat and PET-OMATPES, relaxation in each (20 atoms): 32 s on 4 vCPUs (AMD EPYC)", "time_is_shared_with": ["PET-OMat", "MACE-MPA-0"]}], "the local density approximation": [{"method": "LDA", "program": "our DFT code", "notes": ["Its PAW files were made for PBE, and in tests two programs' LDA formation energies typically differed by 0.01 eV per atom, and by 0.02 in oxides."], "values": {"formation energy": -0.708}, "vCPU_hours": 0.021, "longest_run": "Our DFT code, LDA single point (3 atoms, 6×6×6 k-mesh, spin-polarised): 4 s on 4 vCPUs (AMD EPYC)"}], "GGAs": [{"method": "AM05", "program": "VASP 6.6.1", "values": {"formation energy": -0.668}}, {"method": "BLYP", "program": "our DFT code", "values": {"formation energy": -0.556}, "vCPU_hours": 0.024, "longest_run": "Our DFT code, BLYP relaxation (3 atoms, 7×7×7 k-mesh, 6 steps): 9 s on 4 vCPUs (AMD EPYC)"}, {"method": "PBE", "program": "VASP 6.6.1", "values": {"formation energy": -0.626}}, {"method": "PBE", "program": "our DFT code", "values": {"formation energy": -0.621}, "vCPU_hours": 0.02, "longest_run": "Our DFT code, PBE relaxation (3 atoms, 7×7×7 k-mesh, 5 steps): 8 s on 4 vCPUs (Intel Xeon)"}, {"method": "PBEsol", "program": "our DFT code", "values": {"formation energy": -0.674}, "vCPU_hours": 0.023, "longest_run": "Our DFT code, PBEsol relaxation (3 atoms, 7×7×7 k-mesh, 5 steps): 9 s on 4 vCPUs (AMD EPYC)"}, {"method": "PBEsol", "program": "VASP 6.6.1", "values": {"formation energy": -0.68}}, {"method": "revPBE", "program": "our DFT code", "values": {"formation energy": -0.595}, "vCPU_hours": 0.019, "longest_run": "Our DFT code, revPBE single point (3 atoms, 6×6×6 k-mesh, spin-polarised): 6 s on 4 vCPUs (Intel Xeon)"}, {"method": "RPBE", "program": "our DFT code", "values": {"formation energy": -0.584}, "vCPU_hours": 0.019, "longest_run": "Our DFT code, RPBE single point (3 atoms, 6×6×6 k-mesh, spin-polarised): 5 s on 4 vCPUs (AMD EPYC)"}], "GGAs with dispersion forces": [{"method": "BEEF-vdW", "program": "VASP 6.6.1", "values": {"formation energy": -0.562}}, {"method": "optB86b-vdW", "program": "VASP 6.6.1", "values": {"formation energy": -0.651}}, {"method": "optB88-vdW", "program": "VASP 6.6.1", "values": {"formation energy": -0.64}}, {"method": "PBE+D3", "program": "our DFT code", "values": {"formation energy": -0.646}, "vCPU_hours": 0.022, "longest_run": "Our DFT code, PBE+D3 relaxation (3 atoms, 7×7×7 k-mesh, 4 steps): 8 s on 4 vCPUs (AMD EPYC)"}, {"method": "rev-vdW-DF2", "program": "VASP 6.6.1", "values": {"formation energy": -0.653}}, {"method": "revPBE+D3", "program": "our DFT code", "values": {"formation energy": -0.633}, "vCPU_hours": 0.026, "longest_run": "Our DFT code, revPBE+D3 relaxation (3 atoms, 7×7×7 k-mesh, 5 steps): 8 s on 4 vCPUs (AMD EPYC)"}, {"method": "rVV10", "program": "VASP 6.6.1", "values": {"formation energy": -0.569}}, {"method": "vdW-DF-cx", "program": "VASP 6.6.1", "values": {"formation energy": -0.661}}, {"method": "vdW-DF2", "program": "VASP 6.6.1", "values": {"formation energy": -0.485}}, {"method": "vdW-DF3-opt2", "program": "VASP 6.6.1", "values": {"formation energy": -0.654}}, {"method": "BEEF-vdW, with its ensemble's spread", "program": "VASP 6.6.1", "relaxed_again_from": "r²SCAN", "uncertainty_of_the_calculation": {"formation energy": 0.11}, "values": {"formation energy": -0.563}}], "meta-GGAs": [{"method": "LAK", "program": "VASP 6.6.1", "values": {"formation energy": -0.527}}, {"method": "MS2", "program": "VASP 6.6.1", "values": {"formation energy": -0.66}}, {"method": "OFR2", "program": "VASP 6.6.1", "notes": ["In our tests this functional took one or more elements, which it isn't run on, to energies that seem too low by over 0.1 eV per atom. A compound could do the same."], "values": {"formation energy": -0.683}}, {"method": "r²SCAN", "program": "our DFT code", "values": {"formation energy": -0.681, "cohesive energy": 5.44}, "vCPU_hours": 0.032, "longest_run": "Our DFT code, r²SCAN relaxation (3 atoms, 7×7×7 k-mesh, 4 steps): 10 s on 4 vCPUs (Intel Xeon)"}, {"method": "r²SCAN", "program": "VASP 6.6.1", "values": {"formation energy": -0.687, "cohesive energy": 5.45}}, {"method": "r²SCAN", "program": "ABINIT 10.8.3", "values": {"formation energy": -0.688}}, {"method": "r²SCAN+D3", "program": "our DFT code", "values": {"formation energy": -0.7}, "vCPU_hours": 0.033, "longest_run": "Our DFT code, r²SCAN+D3 relaxation (3 atoms, 7×7×7 k-mesh, 6 steps): 8 s on 4 vCPUs (AMD EPYC)"}, {"method": "r²SCAN+D4", "program": "our DFT code", "values": {"formation energy": -0.686}, "vCPU_hours": 0.036, "longest_run": "Our DFT code, r²SCAN+D4 single point (3 atoms, 6×6×6 k-mesh, spin-polarised): 10 s on 4 vCPUs (AMD EPYC)"}, {"method": "r²SCAN+rVV10", "program": "our DFT code", "values": {"formation energy": -0.701, "cohesive energy": 5.72}, "vCPU_hours": 0.047, "longest_run": "Our DFT code, r²SCAN+rVV10 single point (3 atoms, 6×6×6 k-mesh, spin-polarised): 15 s on 4 vCPUs (AMD EPYC)"}, {"method": "r²SCAN+rVV10, corrected for spin–orbit coupling", "program": "our DFT code", "structure_from": "r²SCAN+rVV10", "spin_orbit_shift_from": {"formation energy": "r²SCAN+rVV10+SOC in our DFT code"}, "values": {"formation energy": -0.7}, "vCPU_hours": 0.011, "longest_run": "Our DFT code, r²SCAN+rVV10+SOC single point with band energies (3 atoms, 6×6×6 k-mesh, bands at 9 k-points): 10 s on 4 vCPUs (AMD EPYC)"}, {"method": "r²SCAN, corrected for spin–orbit coupling", "program": "our DFT code", "structure_from": "r²SCAN", "spin_orbit_shift_from": {"formation energy": "r²SCAN+SOC in our DFT code"}, "values": {"formation energy": -0.68}, "vCPU_hours": 0.0078, "longest_run": "Our DFT code, r²SCAN+SOC single point with band energies (3 atoms, 6×6×6 k-mesh, bands at 9 k-points): 7 s on 4 vCPUs (AMD EPYC)"}], "hybrid functionals": [{"method": "B3LYP", "program": "our DFT code", "values": {"formation energy": -0.677}, "vCPU_hours": 0.57, "longest_run": "Our DFT code, B3LYP single point (3 atoms, 5×5×5 k-mesh, spin-polarised): 55 s on 16 vCPUs (Intel Xeon)"}, {"method": "HSE06", "program": "our DFT code", "values": {"formation energy": -0.719}, "vCPU_hours": 0.63, "longest_run": "Our DFT code, HSE06 relaxation (3 atoms, 5×5×5 k-mesh, 4 steps): 45 s on 16 vCPUs (Intel Xeon)", "notes_on_the_results": {"notes": ["Its formation energy is from hcp Hf (space group P6_3/mmc), fcc Ni (space group Fm-3m, antiferromagnetic in the lowest state that our search found in HSE06, unlike the real metal) and grey Sn (space group Fd-3m)."]}}, {"method": "HSE06+D3", "program": "our DFT code", "values": {"formation energy": -0.797}, "vCPU_hours": 0.52, "longest_run": "Our DFT code, HSE06+D3 relaxation (3 atoms, 5×5×5 k-mesh, 5 steps): 47 s on 16 vCPUs (AMD EPYC)"}, {"method": "HSEsol", "program": "our DFT code", "values": {"formation energy": -0.774}, "vCPU_hours": 0.67, "longest_run": "Our DFT code, HSEsol single point (3 atoms, 5×5×5 k-mesh, spin-polarised): 44 s on 16 vCPUs (AMD EPYC)"}, {"method": "PBE0", "program": "our DFT code", "values": {"formation energy": -0.736}, "vCPU_hours": 0.5, "longest_run": "Our DFT code, PBE0 single point with band energies (3 atoms, 7×7×7 k-mesh, bands at 2 k-points): 29 s on 16 vCPUs (Intel Xeon)", "notes_on_the_results": {"notes": ["Its formation energy is from hcp Hf (space group P6_3/mmc), fcc Ni (space group Fm-3m, antiferromagnetic in the lowest state that our search found in PBE0, unlike the real metal) and grey Sn (space group Fd-3m)."]}}, {"method": "r²SCAN0", "program": "our DFT code", "values": {"formation energy": -0.721}, "vCPU_hours": 0.63, "longest_run": "Our DFT code, r²SCAN0 single point (3 atoms, 5×5×5 k-mesh, spin-polarised): 59 s on 16 vCPUs (Intel Xeon)", "notes_on_the_results": {"notes": ["Its formation energy is from hcp Hf (space group P6_3/mmc), fcc Ni (space group Fm-3m, antiferromagnetic in the lowest state that our search found in r²SCAN0, unlike the real metal) and grey Sn (space group Fd-3m)."]}}, {"method": "r²SCANh", "program": "our DFT code", "values": {"formation energy": -0.724}, "vCPU_hours": 0.45, "longest_run": "Our DFT code, r²SCANh single point (3 atoms, 5×5×5 k-mesh, spin-polarised): 34 s on 16 vCPUs (AMD EPYC)"}, {"method": "HSE06, corrected for spin–orbit coupling", "program": "our DFT code", "structure_from": "HSE06", "spin_orbit_shift_from": {"formation energy": "r²SCAN+SOC in our DFT code"}, "values": {"formation energy": -0.718}, "vCPU_hours": 0.097, "longest_run": "Our DFT code, HSE06+SOC single point (3 atoms, 4×4×4 k-mesh): 20 s on 16 vCPUs (AMD EPYC)", "notes_on_the_results": {"notes": ["Its formation energy is from hcp Hf (space group P6_3/mmc), fcc Ni (space group Fm-3m, antiferromagnetic in the lowest state that our search found in HSE06, unlike the real metal) and grey Sn (space group Fd-3m)."]}}], "the RPA": [{"method": "RPA", "program": "VASP 6.6.1", "structure_from": "r²SCAN", "qualified_as": {"formation energy": "from white Sn"}, "uncertainty_of_the_calculation": {"formation energy": 0.04, "cohesive energy": 0.23}, "notes": ["The RPA's orbitals, r²SCAN's and not PBEsol's, were chosen here partly because they matched measured energies and volumes slightly better, in tests that may have included this crystal."], "values": {"formation energy": -0.69, "cohesive energy": 5.32}}]}, "without_a_value": [{"methods": ["PBE+U in our DFT code"], "why": "Our set-up doesn't run it: PBE+U's Hubbard U and elements' energies were fitted to oxides, and don't hold in an alloy."}, {"methods": ["SCAN in VASP"], "why": "Our set-up doesn't run it."}, {"methods": ["revTPSS in VASP"], "why": "Our set-up doesn't run it."}, {"methods": ["r²SCAN-L in VASP"], "why": "Our set-up doesn't run it."}, {"methods": ["AFQMC on cohesion, on r²SCAN in our DFT code"], "why": "Our set-up doesn't run it: This set-up of AFQMC has no energy for a free atom of Ni."}, {"methods": ["diffusion Monte Carlo on cohesion, on r²SCAN in our DFT code"], "why": "Our set-up doesn't run it: This tool has no energy for a free atom of Hf."}]}